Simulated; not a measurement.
{"formula": "C16H12N6O6", "space_group": "P2_1/c", "property": "Bader charges", "method": {"name": "r²SCAN+rVV10, with Bader's analysis of the density", "program": "our DFT code", "known_error": "In our tests on over 100 crystals, our DFT code's and VASP's mean charges of an element differed by 0.01 e in the median, and by about 0.3 e at most, in perchlorates, where our DFT code's match a calculation with all the electrons."}, "notes": ["Sites are numbered by element in the order of the structure's list, and are given only where an element's atoms differ by 0.05 e or more.", "A Bader charge is not an oxidation state: in a salt it's usually smaller, and in an alloy it also counts how the atoms share the space.", "Our own script averages the atoms' charges, and gives any maximum of the density on a bond between two like atoms of a non-metal or metalloid to those atoms."], "caution": "The crystal's structure or ground state is in some doubt; see the notes after the results.", "structure": {"cell": {"a": 6.997, "b": 8.191, "c": 14.012, "beta": 108.85}, "sites": [["C", "4e", 0.0064, 0.0317, 0.3505], ["C", "4e", 0.0854, 0.5846, 0.4151], ["C", "4e", 0.0847, 0.1214, 0.4384], ["C", "4e", 0.1383, 0.5687, 0.8231], ["C", "4e", 0.2903, 0.5439, 0.4575], ["C", "4e", 0.3705, 0.0767, 0.9071], ["C", "4e", 0.3942, 0.009, 0.468], ["C", "4e", 0.4063, 0.6223, 0.5476], ["H", "4e", -0.0101, 0.2058, 0.4622], ["H", "4e", 0.0934, 0.6421, 0.7553], ["H", "4e", 0.1507, 0.5386, 0.1956], ["H", "4e", 0.3563, 0.192, 0.1754], ["H", "4e", 0.428, 0.6589, 0.8553], ["H", "4e", 0.4755, 0.7615, 0.7242], ["O", "4e", 0.2695, 0.1493, 0.8304], ["O", "4e", 0.3403, 0.7295, 0.5916], ["O", "4e", 0.4987, 0.712, 0.2955], ["N", "4e", 0.0832, 0.1208, 0.1209], ["N", "4e", 0.277, 0.1083, 0.4976], ["N", "4e", 0.3314, 0.5778, 0.8817]], "relaxed_in": "r²SCAN+rVV10", "starting_structure": "a measured one from the Crystallography Open Database"}, "values": {"mean_charges_e": {"C": 0.66, "H": 0.39, "O": -1.22, "N": -1.32}, "charges_of_unlike_sites_e": {"C1": 0.05, "C2": 0.91, "C3": 0.57, "C4": 0.53, "C5": 0.07, "C6": 1.0, "C7": 1.23, "C8": 0.94, "H1": 0.16, "H2": 0.17, "H3": 0.16, "H4": 0.64, "H5": 0.59, "H6": 0.64, "O1": -1.2, "O2": -1.21, "O3": -1.26, "N1": -1.33, "N2": -1.27, "N3": -1.37}, "mean_basin_volumes_Å3": {"C": 8.3, "H": 3.6, "O": 17.5, "N": 16.1}}, "ground_state": {"method": "r²SCAN+rVV10", "program": "our DFT code", "energy_above_hull_meV_per_atom": 270, "magnetic_order": "none"}, "notes_on_the_results": {"notes": ["The remaining notes are on the crystal's structure and ground state.", "Its volume ends 7% smaller than in the measured structure from which it began. The calculation leaves out thermal and zero-point expansion.", "In our tests on crystals of molecules, so narrow a gap in r²SCAN+rVV10 was typically 25 to 40% narrower than HSE06's, which may itself be too narrow."]}, "run_times": {"this_property": ["Our DFT code, r²SCAN+rVV10 single point with Bader charges (80 atoms, 60 k-points): 50 s on 16 vCPUs (Intel Xeon)."]}}